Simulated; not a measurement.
{"formula": "K2ThGeTe4", "space_group": "P2/m", "property": "spin–orbit splittings at the band edges", "method": {"name": "r²SCAN with spin–orbit coupling", "program": "dft", "known_error": "In our tests on 11 semiconductors with no atom heavier than tellurium, r²SCAN's split-off energies were typically 5% under the measured ones (in Carrier and Wei, arXiv:cond-mat/0403409), while its gaps are usually too narrow, and its spin splittings have had only one test against measurement (Sakano et al., arXiv:1205.3005)."}, "notes": ["The bands, and so the gap, were made self-consistent with spin–orbit coupling, with no atom moved.", "The crystal has an inversion, which with time reversal keeps every level twofold, so no band's spins are split.", "Coordinates of k are in the reciprocal axes of the conventional cell.", "The remaining notes are on the crystal's structure and ground state.", "The gap in r²SCAN+rVV10 is typically 20 to 30% too narrow, by our tests."], "values": {"r²SCAN_gap_without_the_coupling_eV": 1.51, "r²SCAN_gap_with_the_coupling_eV": 1.45, "valence_top_at": "zone-boundary point k = (0, 0.5, 0)", "conduction_bottom_at": "Γ", "valence_spin_splitting_meV": 0, "valence_spin_splitting_coefficient_α_eV_Å": 0, "conduction_spin_splitting_meV": 0, "conduction_spin_splitting_coefficient_α_eV_Å": 0}, "structure": {"cell": {"a": 7.804, "b": 4.526, "c": 8.426, "beta": 107.7}, "sites": [["K", "1a", 0, 0, 0], ["K", "1e", 0.5, 0.5, 0], ["Th", "1f", 0, 0.5, 0.5], ["Ge", "1g", 0.5, 0, 0.5], ["Te", "2m", 0.2457, 0, 0.7119], ["Te", "2n", 0.2695, 0.5, 0.2953]], "relaxed_in": "r²SCAN+rVV10", "starting_structure": "a calculated one from the Alexandria database"}, "ground_state": {"method": "r²SCAN+rVV10", "program": "dft", "energy_above_hull_meV_per_atom": 55, "magnetic_order": "none"}, "notes_on_the_results": {"notes": ["Without the coupling, the valence edge at the zone-boundary point k = (0, 0.5, 0) has three levels within 830 meV. With it, the second pair of levels there lies 489 meV lower than the first, and the third 1.00 eV lower. The closest fit to one threefold level has a split-off energy of 502 meV. That doesn't count as a value, since levels so far apart may be unrelated, and fit by chance.", "Without the coupling, the conduction edge isn't a threefold level that lies clear of the other bands, so it gets no split-off energy."]}, "run_times": {"this_property": ["r²SCAN single point, 2 runs (8 atoms): 15 s (32 k-points) and 31 s (140 k-points) on 4 vCPUs (Intel Xeon).", "r²SCAN single point with band energies (8 atoms, 32 k-points, bands at 97 k-points): 9 s on 16 vCPUs (Intel Xeon).", "r²SCAN single point with band energies, 2 runs (8 atoms, 32 k-points): 12 s (bands at 8 k-points) and 19 s (bands at 38 k-points) on 4 vCPUs (Intel Xeon).", "r²SCAN+SOC single point with band energies (8 atoms, 32 k-points, with a search for the band edges over many further k-points): 12 s on 16 vCPUs (Intel Xeon).", "Together these used 11 vCPU-minutes."]}}